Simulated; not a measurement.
{"formula": "SrSe2", "space_group": "I4/mcm", "property": "electronic permittivity and Born charges", "method": {"name": "HSE06 perturbation theory, with the ions held, on the structure from r²SCAN+rVV10", "program": "dft", "known_error": "In our tests of HSE06 on 19 crystals without moments, the electronic permittivity was typically 2% from the measured one, and at worst 35% too low."}, "notes": ["The indices and the reflectance, at normal incidence, hold well below the gap and above the vibrations, and the polarisability is by Clausius and Mossotti's relation. A single permittivity is a mean over directions, and the single index and the reflectance follow from the mean electronic permittivity. The principal indices are listed lowest first, and the birefringence is their spread.", "Tensors have x along a and y in the plane of a and b, and a Born tensor is that of the atom at its site's listed position, with a row for each direction of the field.", "The structure's stability wasn't tested in HSE06."], "caution": "Some of these results are doubtful; see the notes after them.", "structure": {"cell": {"a": 6.425, "c": 7.945}, "sites": [["Sr", "4a", 0, 0, 0.25], ["Se", "8h", 0.1321, 0.6321, 0]], "relaxed_in": "r²SCAN+rVV10", "starting_structure": "a calculated one from the Alexandria database"}, "values": {"electronic_permittivity": 5.91, "refractive_index": 2.43, "principal_refractive_indices": [2.146, 2.563, 2.563], "birefringence": 0.416, "reflectance_below_the_gap": 0.174, "electronic_polarisability_Å3_per_formula_unit": 12.2, "electronic_permittivity_tensor": [[6.57, 0, 0], [0, 6.57, 0], [0, 0, 4.61]], "born_charges_e": [{"site": "Sr", "mean": 2.55, "tensor": [[2.49, 0, 0], [0, 2.49, 0], [0, 0, 2.67]]}, {"site": "Se", "mean": -1.27, "tensor": [[-1.24, 0.64, 0], [0.64, -1.24, 0], [0, 0, -1.33]]}]}, "ground_state": {"method": "r²SCAN+rVV10", "program": "dft", "energy_above_hull_meV_per_atom": 6, "magnetic_order": "none"}, "notes_on_the_results": {"notes": ["Where the gap without exact exchange is narrow or closed, as it is here, HSE06's electronic permittivity can be far off.", "The remaining notes are on the crystal's structure and ground state.", "Learned potentials relaxed some other structures of this formula and put them higher, and DFT didn't calculate them, so one may still be lower.", "At its size, the gap in r²SCAN+rVV10 is typically 20 to 40% too narrow, by our tests, and can be under half the real one."]}, "run_times": {"this_property": ["HSE06 single point (6 atoms, 3×3×3 k-mesh): 5 s on 16 vCPUs (AMD EPYC).", "HSE06 DFPT permittivity and Born charges with their ground state (6 atoms, 3×3×3 k-mesh, further k-points of its own for the field's response): 38 s on 16 vCPUs (AMD EPYC).", "Together these used 11 vCPU-minutes."]}}